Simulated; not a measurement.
{"formula": "Rb2CoCl4", "space_group": "Pnma", "property": "band gap and magnetic moments under pressure", "method": {"name": "r²SCAN+U+rVV10 (U = 2.3 eV on Co), from cells of slightly less and more volume with the shape and atoms relaxed, at 0 K", "program": "dft", "known_error": "In our tests of r²SCAN on nine mostly stiff crystals without moments, the gap's dE/d ln V was on average 1.0 eV from the measured one and its dE/dP 7 meV per GPa, though a soft crystal's error per GPa can be many times that, and those tests say nothing of a magnet's slopes."}, "notes": ["The remaining notes are on the crystal's structure and ground state.", "In our tests on five chlorides and bromides, the gap in r²SCAN with a U was up to 1.5 eV too narrow.", "r²SCAN+U+rVV10 can choose the wrong magnetic order, or give one to a crystal that really has none."], "caution": "Some of these results are doubtful; see the notes after them.", "values": {"gap_slope_with_pressure_meV_per_GPa": -68.2, "gap_slope_with_log_volume_eV": 1.1, "least_direct_gap_slope_with_log_volume_eV": 1.0, "log_moment_slope_with_log_volume": 0.0, "hydrostatic_bulk_modulus_GPa": 16.1}, "structure": {"cell": {"a": 9.251, "b": 7.089, "c": 12.514}, "sites": [["Rb", "4c", 0.0189, 0.25, 0.1742], ["Rb", "4c", 0.3724, 0.25, 0.9129], ["Co", "4c", 0.2746, 0.25, 0.5754], ["Cl", "4c", 0.0184, 0.25, 0.9086], ["Cl", "4c", 0.1839, 0.25, 0.4068], ["Cl", "8d", 0.1767, 0.5064, 0.6538]], "relaxed_in": "r²SCAN+U+rVV10 (U = 2.3 eV on Co)", "starting_structure": "a calculated one from the Materials Project"}, "ground_state": {"method": "r²SCAN+U+rVV10", "program": "dft", "energy_above_hull_meV_per_atom": 1, "band_gap_eV": 3.54, "magnetic_order": "ferrimagnetic", "kind_of_order_is_decided_in_this_method": false}, "notes_on_the_results": {"notes": ["With 2% less and more volume (steps of 0.02 in ln V), and the shape and atoms relaxed, in the same magnetic order, the pressure changes by +0.34 and −0.30 GPa, which is a bulk modulus of 16.1 GPa. Each 1% of volume changes a by 0.17%, b by 0.32% and c by 0.50%.", "The r²SCAN+U+rVV10 gap changes by −23 meV when squeezed and by +21 meV when stretched, so dE/d ln V is 1.10 eV and dE/dP is −68.2 meV per GPa.", "The least direct gap changes by −21 meV when squeezed and by +19 meV when stretched, so its dE/d ln V is 1.00 eV and its dE/dP is −61.9 meV per GPa.", "The integral of the spin density's size, which is 0.43 μB per atom, changes by −0.01% when squeezed and by +0.01% when stretched, so d ln m/d ln V is 0.00. The net moment doesn't change.", "Its elastic constants didn't settle whether the structure is mechanically stable, and these results are for it with its symmetry kept.", "A slope of under 1 eV in the volume is within the method's error, so even its sign is unsure.", "The remaining notes are on the crystal's structure and ground state.", "The crystal's relaxation began in space group Pna2_1 with 28 atoms in the primitive cell, and ended within 0.03 Å of the higher symmetry of space group Pnma.", "The magnetic order is undecided, since the lowest states are too close to rank with confidence.", "The gap depends on the order: in r²SCAN+U+rVV10 and on the same k-points, another state, with opposed spins and no net moment, has a gap that is 0.07 eV wider."]}, "run_times": {"this_property": ["r²SCAN+U+rVV10 relaxation in a fixed cell, 9 runs (28 atoms, 48 k-points, spin-polarised): from 2.5 min (1 step) to 5.8 min (7 steps) on 16 vCPUs (Intel Xeon), summing to 37 min.", "r²SCAN+U+rVV10 single point with band energies, 3 runs (28 atoms, 48 k-points, bands at 30 k-points, spin-polarised): 94 s to 2.6 min each on 16 vCPUs (Intel Xeon), summing to 5.7 min.", "Together these used 11 vCPU-hours."]}}